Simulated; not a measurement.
{"formula": "LiBrO4·3H2O", "space_group": "P6_3mc", "property": "Bader charges", "method": {"name": "r²SCAN+rVV10, with Bader's analysis of the density", "program": "our DFT code", "known_error": "In our tests on over 100 crystals, our DFT code's and VASP's mean charges of an element differed by 0.01 e in the median, and by about 0.3 e at most, in perchlorates, where our DFT code's match a calculation with all the electrons."}, "notes": ["Sites are numbered by element in the order of the structure's list, and are given only where an element's atoms differ by 0.05 e or more.", "A Bader charge is not an oxidation state: in a salt it's usually smaller, and in an alloy it also counts how the atoms share the space.", "Our own script averages the atoms' charges, and gives any maximum of the density on a bond between two like atoms of a non-metal or metalloid to those atoms.", "The remaining notes are on the crystal's structure and ground state.", "The gap in r²SCAN+rVV10 is typically 20 to 30% too narrow, by our tests."], "values": {"mean_charges_e": {"Li": 0.91, "H": 0.62, "Br": 2.8, "O": -1.06}, "charges_of_unlike_sites_e": {"O1": -0.89, "O2": -1.26, "O3": -0.92}, "mean_basin_volumes_Å3": {"Li": 3.0, "H": 1.9, "Br": 9.5, "O": 16.1}}, "structure": {"cell": {"a": 7.719, "c": 5.309}, "sites": [["Li", "2a", 0, 0, 0], ["H", "12d", 0.0652, 0.3301, 0.2463], ["Br", "2b", "1/3", "2/3", 0.7861], ["O", "2b", "1/3", "2/3", 0.0908], ["O", "6c", 0.1209, 0.8791, 0.2498], ["O", "6c", 0.4475, 0.5525, 0.6802]], "relaxed_in": "r²SCAN+rVV10", "starting_structure": "a measured one from the Crystallography Open Database"}, "ground_state": {"method": "r²SCAN+rVV10", "program": "our DFT code", "energy_above_hull_meV_per_atom": 93, "magnetic_order": "none"}, "notes_on_the_results": {"notes": ["The remaining notes are on the crystal's structure and ground state.", "Its volume ends 7% smaller than in the measured structure from which it began. The calculation leaves out thermal and zero-point expansion."]}, "run_times": {"this_property": ["Our DFT code, r²SCAN+rVV10 single point with Bader charges (30 atoms, 175 k-points): 11 s on 16 vCPUs (AMD EPYC)."]}}